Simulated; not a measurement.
{"formula": "In3Ga4Sn4", "space_group": "Amm2", "property": "Bader charges", "method": {"name": "r²SCAN, with Bader's analysis of the density", "program": "our DFT code", "known_error": "In our tests on over 100 crystals, our DFT code's and VASP's mean charges of an element differed by 0.01 e in the median, and by about 0.3 e at most, in perchlorates, where our DFT code's match a calculation with all the electrons."}, "notes": ["Sites are numbered by element in the order of the structure's list, and are given only where an element's atoms differ by 0.05 e or more.", "A Bader charge is not an oxidation state: in a salt it's usually smaller, and in an alloy it also counts how the atoms share the space.", "Our own script averages the atoms' charges, and gives any maximum of the density on a bond between two like atoms of a non-metal or metalloid to those atoms.", "Electrons between the atoms, as in an electride, count as an atom's unless the density has a maximum there.", "The values leave out spin–orbit coupling.", "The remaining notes are on the crystal's structure and ground state.", "r²SCAN puts grey tin, the reference for Sn, about 0.1 eV per atom too far below white tin, the metal (against the real difference in Mehl et al., arXiv:2010.07168). So a metal's formation energy can be about 0.1 eV too high for each Sn atom, as our fit to measured intermetallics also finds, with a wide scatter. That changes its energy above the hull only where elemental Sn is a competing phase."], "values": {"mean_charges_e": {"In": 0.14, "Ga": -0.09, "Sn": -0.02}, "charges_of_unlike_sites_e": {"Ga1": -0.05, "Ga2": -0.15, "Ga3": -0.08, "Sn1": -0.08, "Sn2": -0.05, "Sn3": 0.03}, "mean_basin_volumes_Å3": {"In": 24.7, "Ga": 20.3, "Sn": 27.4}}, "structure": {"cell": {"a": 8.294, "b": 5.074, "c": 12.591}, "sites": [["In", "2a", 0, 0, 0], ["In", "4c", 0.3024, 0, 0.1521], ["Ga", "2a", 0, 0, 0.6824], ["Ga", "2b", 0.5, 0, 0.6313], ["Ga", "4c", 0.2135, 0, 0.5179], ["Sn", "2a", 0, 0, 0.3203], ["Sn", "2b", 0.5, 0, 0.3859], ["Sn", "4c", 0.2845, 0, 0.8282]], "relaxed_in": "r²SCAN", "starting_structure": "a calculated one from the Alexandria database"}, "ground_state": {"method": "r²SCAN", "program": "our DFT code", "energy_above_hull_meV_per_atom": 144, "magnetic_order": "none"}, "run_times": {"this_property": ["Our DFT code, r²SCAN single point with Bader charges (11 atoms, 320 k-points): 90 s on 4 vCPUs (Intel Xeon)."]}}